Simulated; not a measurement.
{"formula": "HfRuAl", "space_group": "Cmcm", "property": "plasma frequency and Fermi velocity", "method": {"name": "r²SCAN", "program": "The DFT code and BoltzTraP2 26.3.1", "known_error": "In our tests on 28 metals, its plasma frequencies missed the measured ones by 13% in the median and were mostly too high, most of all in the magnets Fe and FeSn, at 1.7 and 2.6 times the measured."}, "notes": ["BoltzTraP2 interpolated the bands from 345 irreducible k-points. The sums over the Fermi surface are at 300 K, without spin–orbit coupling. The plasma frequency is Drude's, unscreened. All electrons are taken to have one mean free path λ, which isn't calculated. Correlations that make electrons heavier are left out."], "values": {"plasma_frequency_eV": 4.67, "rms_fermi_velocity_1e5_m_per_s": 5.29, "resistivity_times_mean_free_path_1e-16_ohm_m2": 12.8, "lowest_plasma_frequency_eV": 3.76, "highest_plasma_frequency_eV": 5.81, "resistivity_times_mean_free_path_along_best_axis_1e-16_ohm_m2": 9.52, "resistivity_times_mean_free_path_along_worst_axis_1e-16_ohm_m2": 18.4}, "structure": {"cell": {"a": 4.096, "b": 9.245, "c": 5.323}, "sites": [["Hf", "4c", 0, 0.2862, 0.25], ["Ru", "4c", 0, 0.5908, 0.25], ["Al", "4a", 0, 0, 0]], "relaxed_in": "r²SCAN", "starting_structure": "a calculated one from the Alexandria database"}, "ground_state": {"method": "r²SCAN", "program": "dft", "energy_above_hull_meV_per_atom": 76, "magnetic_order": "none"}, "notes_on_the_results": {"notes": ["The plasma frequency is 5.81 eV along a, 4.19 along c and 3.76 along b, with a root mean square of 4.67. On their own k-mesh, these sums have 0.50 states per eV and atom at the Fermi level.", "The resistivity times λ is 9.52 × 10⁻¹⁶ Ω m² along a, 13.2 along c and 18.4 along b, with a harmonic mean of 12.8."]}, "run_times": {"this_property": ["r²SCAN single point with band energies (6 atoms, 480 k-points, bands at 136 k-points): 18 s on 4 vCPUs (AMD EPYC).", "r²SCAN single point with band energies, 2 runs (6 atoms, 480 k-points): 9 s (bands at 345 k-points) and 9 s (bands at 320 k-points) on 16 vCPUs (AMD EPYC).", "BoltzTraP2, band interpolation and Boltzmann transport, 2 runs (6 atoms, 5 bands): 7 s (136 irreducible k-points) and 9 s (345 irreducible k-points) on 4 vCPUs (AMD EPYC).", "Together these used 7.1 vCPU-minutes."]}}